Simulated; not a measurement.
{"formula": "RbCuZrTeSe2", "space_group": "Cmcm", "property": "refractive index and optical absorption", "method": {"name": "r²SCAN with spin–orbit coupling, by independent particles, with the shift that would give HSE06's gap without the coupling, and without excitons, local fields or phonons", "program": "dft"}, "notes": ["Optical spectrum by independent particles, in the DFT code with r²SCAN and spin–orbit coupling, on the structure that r²SCAN+rVV10 relaxed, without excitons, local fields or phonons. Each transition is smeared by 0.1 eV, which limits how well an onset is placed.", "The remaining notes are on the crystal's structure and ground state.", "r²SCAN+rVV10 puts Cu's and Ag's filled d levels too high, so such a compound's gap is typically 0.6 to 1.1 eV too narrow, and can close."], "caution": "Some of these results are doubtful; see the notes after them.", "values": {"refractive_index_at_589_nm": null, "onset_of_direct_absorption_at_1_per_μm_eV": null}, "structure": {"cell": {"a": 3.953, "b": 15.818, "c": 10.577}, "sites": [["Rb", "4c", 0, 0.2334, 0.25], ["Cu", "4c", 0, 0.5272, 0.25], ["Zr", "4a", 0, 0, 0], ["Te", "4c", 0, 0.9216, 0.25], ["Se", "8f", 0, 0.3889, 0.5602]], "relaxed_in": "r²SCAN+rVV10", "starting_structure": "a calculated one from the Open Quantum Materials Database"}, "ground_state": {"method": "r²SCAN+rVV10", "program": "dft", "energy_above_hull_meV_per_atom": 18, "magnetic_order": "none"}, "notes_on_the_results": {"notes": ["Since the unshifted direct gap with the coupling is so narrow, none of the figures in these notes is given as a value.", "Every transition is moved up by 0.36 eV, which without the coupling would make the least direct gap 0.43 eV, as in HSE06. The coupling narrows r²SCAN's least direct gap by 0.07 eV, to 0.00 eV, which the shift makes 0.37 eV. The band gap is taken as 0.37 eV too, since the change in r²SCAN's would leave the one in HSE06 at 0.38 eV, above that direct gap.", "Averaged over polarisations, absorption reaches 1 per μm (10⁴ cm⁻¹) at 0.37 eV, which is at the band gap of 0.37 eV, and 10 per μm at 0.37 eV. At 589 nm (2.10 eV) it is 32 per μm.", "All polarisations reach 1 per μm together, at 0.37 eV.", "Up to 7 eV, the mean ε₂, smoothed by 0.1 eV, has peaks of 10 at 2.8 eV and 8.3 at 5.6 eV.", "With the ions held, the mean permittivity is 132.27 in the static limit, for a long-wave index of 11.50 and a birefringence of 15.806. At 589 nm the mean refractive index is 3.17 (2.04 along a, 2.82 along b and 4.40 along c), with a birefringence of 2.352. That photon's energy lies above the direct gap, so the index there is the real part of a complex one, and can change fast with the wavelength. The mean index doesn't rise from 656 nm to 486, where it is 2.98 and 2.65, so it has no Abbe number.", "Sunlight (AM1.5G) offers 67.3 mA/cm² above the band gap of 0.37 eV, of which a film 500 nm thick on a mirror, with no reflection at its front, absorbs 67.3. With only the radiative loss of a perfect absorber with that gap, the film's efficiency would be 8.1%.", "Without the coupling, by the same functional and shift, absorption would reach 1 per μm at 0.43 eV, which is at its band gap of 0.43 eV; the spread between polarisations would be 1.27 eV; at 589 nm the absorption would be 31 per μm and the index 3.75; the film's efficiency would be 10.7%.", "The shift exceeds the unshifted direct gap with the coupling, so the strength of the absorption near the edge is uncertain. With the coupling the unshifted direct gap is under 0.15 eV. In this sum one k-point at so narrow a gap stands for its whole cell of the mesh, or is missed, so the absorption near the edge and the permittivity can be out several times over.", "The remaining notes are on the crystal's structure and ground state.", "Spin–orbit coupling takes the ground state's density of states at the Fermi level from 0.00 to 0.04 per eV per atom."], "on_the_method": {"known_error": "Our tests don't cover a spectrum that fails its checks."}}, "run_times": {"this_property": ["r²SCAN single point (12 atoms, 48 k-points): 20 s on 4 vCPUs (Intel Xeon).", "r²SCAN single point (12 atoms, 375 k-points): 24 s on 16 vCPUs (Intel Xeon).", "r²SCAN single point with band energies (12 atoms, 144 k-points, bands at 160 k-points): 34 s on 16 vCPUs (Intel Xeon).", "r²SCAN single point with band energies (12 atoms, 144 k-points, bands at 4 k-points): 32 s on 4 vCPUs (Intel Xeon).", "HSE06 single point with band energies, 2 runs (12 atoms, 81 k-points): 75 s (bands at 5 k-points) and 85 s (bands at 4 k-points) on 16 vCPUs (Intel Xeon).", "HSE06 single point (12 atoms, 81 k-points): 74 s on 16 vCPUs (Intel Xeon).", "r²SCAN+SOC single point with band energies (12 atoms, 120 k-points, with a search for the band edges over many further k-points): 22 s on 16 vCPUs (AMD EPYC).", "r²SCAN+SOC ground state and band symmetries (12 atoms, 256 k-points): 3.8 min on 16 vCPUs (Intel Xeon).", "r²SCAN+SOC single point with independent-particle optics (12 atoms, 192 k-points, 1,536-point k-mesh for the optics, 316 bands): 10 min on 16 vCPUs (AMD EPYC).", "r²SCAN single point with independent-particle optics (12 atoms, 192 k-points, 1,536-point k-mesh for the optics, 158 bands): 2.5 min on 16 vCPUs (Intel Xeon).", "r²SCAN single point with independent-particle optics (12 atoms, 180 k-points, 90-point k-mesh for the optics, 158 bands, k·p interpolation between the k-points): 3.5 min on 4 vCPUs (Intel Xeon).", "Together these used 6.0 vCPU-hours."]}}